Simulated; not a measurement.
{"material": "amorphous P₂O₅ on monolayer MoS₂", "family": "amorphous insulators on monolayer channels", "design": {"channel": "MoS2", "host": "P", "guest": null, "share": 0.2, "nitrogen": 0}, "what": "one periodic stack of amorphous P₂O₅ and monolayer MoS₂, with two interfaces", "formula": "Mo12H8O89P34S24", "method": "A stack is periodic, with one perfect trigonal prismatic sheet of 12 formula units between the two faces of a film of the insulator. The film was melted and quenched alone by the learned potential PET-MAD, with every mass set to 25 u, and four hydrogens on each face, which extra anions balance (two H₂O in an oxide). Restraints kept it within 21 Å, the anions apart, and each hydrogen on an anion near its face. That potential, with D3's dispersion, laid the sheet on the film and set the stack's height. Then r²SCAN+rVV10 relaxed its atoms for up to about eight steps at Γ, and r²SCAN at one other k-point lined up the sheet and the film's middle by the potentials at their atoms. The insulator's edges are medians over 6 cells of the glass alone, which PET-MAD quenched and r²SCAN relaxed. They are from PBE0 with 1/ε∞ of exact exchange, in one snapshot of PET-MAD's zero-point and 300 K vibrations. The sheet is cut from the 2H crystal, as r²SCAN+rVV10 relaxes that. Its edges are the free sheet's in HSE06, each moved as spin–orbit coupling moves r²SCAN's. The code is our DFT code, but for the crystal, the spin–orbit shifts and the glass's ε∞, which are VASP's.", "check_against_measurements": {"summary": "This method failed its check, against 20 barriers for holes by photoemission on MoS₂ and WS₂ of one or more layers. A change of insulator was 1.31 eV off (root mean square), where 0.5 was allowed and predicting no change gives 1.28. The values were 1.0 eV off, and the worst, one each of TiO₂ and ZnO, 2.5 eV. Three changes of channel on silica were 0.95 eV off, against 0.57. Six conduction edges by internal photoemission were from 0.4 eV too low to 1.4 eV too high. These figures are from before hydrogen was tethered to the anions in the melt. The channel's gap, which the barrier for electrons subtracts, is unchecked, as are the density, the permittivity and the bonds.", "properties": {}}, "caveats": ["The barriers rest on the dipoles of the film's faces, which the potential and the assumed amount of hydrogen set, and the standard errors leave that out. The potential feels no long-range field, and nothing keeps a film unpolarised. So a stack's barriers are for the film's middle, between faces whose own can differ by 2 eV. An insulator that is grown on a sheet may meet it quite differently, and its screening of the sheet's gap isn't included.", "A stack has a gap if r²SCAN gives it over 0.3 eV at its one k-point. The others are averaged in, and the mean is unsound if they are the majority.", "By our own rule, a cell is partly crystallised if its cations' strongest Bragg peak is over half a perfect crystal's. Glassy ones have 0.15 to 0.4 of it, and some lie between.", "The hybrid's gaps of these glasses can miss those of real films by about 2 eV either way. Silica's is 9.9 eV against a measured 8.9 (Afanas'ev and Stesmans, 2000).", "The quick quench leaves defects in some films, such as molecules of water, or silicon with under four anions."], "this_stack": {"electron_barrier_ev": 1.292, "hole_barrier_ev": 5.528, "r2scan_gap_at_one_k_point_ev": 2.126}, "mean_of_all_stacks": {"electron_barrier_ev": 2.733, "hole_barrier_ev": 4.087, "percent_with_a_gap": 68.75}, "partly_crystallised": false, "strongest_bragg_peak_of_the_cations": 0.223, "closest_pair_across_without_hydrogen": {"atoms": "S–O", "angstrom": 3.02}, "hydrogens_on_no_anion": 0, "oxygens_with_two_or_more_hydrogens": 1, "quench_ps": 14.7, "structure_from_learned_potential": {"lattice_angstrom": [[11.0, 0.0, 0.0], [-5.5, 9.526, 0.0], [0.0, 0.0, 27.61]], "sites_fractional": [["Mo", 0.1829, 0.6898, 0.0561], ["S", 0.8477, 0.354, 0.0018], ["S", 0.8485, 0.357, 0.1133], ["Mo", 0.3497, 0.0233, 0.0565], ["S", 0.0153, 0.69, 0.0001], ["S", 0.0177, 0.6924, 0.1119], ["Mo", 0.1832, 0.1907, 0.0573], ["S", 0.8482, 0.8566, 0.0006], ["S", 0.8492, 0.8552, 0.1133], ["Mo", 0.3495, 0.5234, 0.0567], ["S", 0.0161, 0.1902, 0.0015], ["S", 0.0167, 0.1905, 0.114], ["Mo", 0.5161, 0.8551, 0.0569], ["S", 0.1817, 0.5216, 0.0002], ["S", 0.1834, 0.5248, 0.1131], ["Mo", 0.5165, 0.3574, 0.0567], ["S", 0.183, 0.0246, 0.0004], ["S", 0.183, 0.0232, 0.113], ["Mo", 0.6818, 0.6894, 0.0568], ["S", 0.3494, 0.3568, 0.0007], ["S", 0.3503, 0.3579, 0.1134], ["Mo", 0.8496, 0.0226, 0.0577], ["S", 0.5159, 0.6892, 0.0004], ["S", 0.5155, 0.6891, 0.1133], ["Mo", 0.6816, 0.1885, 0.0576], ["S", 0.3505, 0.8566, 1.0], ["S", 0.349, 0.8563, 0.1128], ["Mo", 0.8487, 0.5236, 0.0568], ["S", 0.5171, 0.1902, 0.0004], ["S", 0.5145, 0.1905, 0.1129], ["Mo", 0.0158, 0.8571, 0.0563], ["S", 0.683, 0.5237, 0.0002], ["S", 0.6825, 0.5246, 0.113], ["Mo", 0.0161, 0.3565, 0.0575], ["S", 0.684, 0.0228, 0.0015], ["S", 0.6816, 0.0218, 0.114], ["O", 0.535, 0.3174, 0.6172], ["P", 0.9414, 0.4002, 0.8749], ["P", 0.5999, 0.1039, 0.3517], ["O", 0.599, 0.674, 0.8248], ["O", 0.3063, 0.6849, 0.7969], ["O", 0.2916, 0.9589, 0.5573], ["O", 0.0434, 0.2217, 0.8305], ["O", 0.3026, 0.849, 0.855], ["O", 0.1053, 0.4285, 0.5962], ["O", 0.613, 0.7199, 0.5621], ["P", 0.5013, 0.8054, 0.361], ["O", 0.434, 0.2333, 0.7038], ["P", 0.0371, 0.2461, 0.2951], ["O", 0.9073, 0.6285, 0.4371], ["O", 0.3609, 0.5987, 0.5927], ["P", 0.2997, 0.5618, 0.764], ["P", 0.5404, 0.2023, 0.447], ["O", 0.5796, 0.7562, 0.3242], ["O", 0.8521, 0.3569, 0.8263], ["P", 0.609, 0.8305, 0.5249], ["P", 0.9214, 0.1287, 0.8688], ["P", 0.6324, 0.0297, 0.8459], ["O", 0.9168, 0.5607, 0.2034], ["O", 0.7483, 0.2335, 0.3466], ["P", 0.9009, 0.3083, 0.3741], ["O", 0.6797, 0.2821, 0.4672], ["O", 0.005, 0.345, 0.3306], ["P", 0.8371, 0.5375, 0.3902], ["O", 0.6863, 0.4402, 0.6863], ["P", 0.6193, 0.7013, 0.4379], ["P", 0.5064, 0.5969, 0.5954], ["P", 0.0486, 0.6575, 0.563], ["O", 0.0782, 0.3288, 0.2472], ["O", 0.5255, 0.1189, 0.3978], ["O", 0.5195, 0.7599, 0.4118], ["O", 0.1853, 0.2785, 0.3167], ["O", 0.2563, 0.3334, 0.421], ["O", 0.8963, 0.739, 0.2618], ["O", 0.6253, 0.196, 0.6666], ["P", 0.7316, 0.4986, 0.7403], ["O", 0.6188, 0.9756, 0.3601], ["O", 0.3633, 0.7796, 0.3475], ["O", 0.2729, 0.2535, 0.6088], ["P", 0.8208, 0.6287, 0.2974], ["O", 0.3859, 0.3019, 0.2603], ["P", 0.119, 0.9976, 0.4465], ["O", 0.7535, 0.089, 0.6298], ["P", 0.3334, 0.0694, 0.522], ["P", 0.5514, 0.6289, 0.2909], ["O", 0.6852, 0.348, 0.7653], ["O", 0.8958, 0.654, 0.3486], ["O", 0.478, 0.4625, 0.5645], ["O", 0.7328, 0.975, 0.5507], ["O", 0.6206, 0.3354, 0.856], ["O", 0.6873, 0.4426, 0.3887], ["O", 0.5494, 0.6492, 0.2393], ["O", 0.4186, 0.2287, 0.5395], ["P", 0.6884, 0.3002, 0.8179], ["P", 0.8069, 0.4241, 0.2297], ["O", 0.2411, 0.3558, 0.891], ["O", 0.2699, 0.4379, 0.8033], ["P", 0.7257, 0.0996, 0.5728], ["P", 0.4496, 0.0068, 0.2529], ["O", 0.6143, 0.1292, 0.5629], ["P", 0.325, 0.2579, 0.4055], ["O", 0.9804, 0.9795, 0.4462], ["O", 0.7862, 0.0548, 0.8352], ["O", 0.9245, 0.4938, 0.9071], ["O", 0.6666, 0.5925, 0.3097], ["P", 0.3824, 0.7669, 0.8447], ["P", 0.408, 0.3078, 0.5856], ["P", 0.6105, 0.6692, 0.7704], ["O", 0.9372, 0.4839, 0.5557], ["O", 0.6128, 0.5242, 0.7593], ["O", 0.8492, 0.3164, 0.2325], ["O", 0.1936, 0.6607, 0.5575], ["O", 0.9069, 0.2507, 0.8968], ["O", 0.3886, 0.2839, 0.3524], ["O", 0.8818, 0.2321, 0.5586], ["O", 0.3922, 0.6856, 0.8844], ["O", 0.6264, 0.1375, 0.8086], ["O", 0.5177, 0.1226, 0.2169], ["O", 0.5256, 0.5749, 0.4652], ["O", 0.1334, 0.8599, 0.4411], ["O", 0.8332, 0.2087, 0.7136], ["O", 0.4525, 0.6129, 0.7484], ["O", 0.6607, 0.3748, 0.2091], ["O", 0.4742, 0.8237, 0.5226], ["O", 0.2291, 0.4679, 0.5137], ["O", 0.1434, 0.635, 0.4522], ["O", 0.9442, 0.0374, 0.9002], ["O", 0.5315, 0.5079, 0.8904], ["P", 0.7726, 0.2069, 0.6673], ["O", 0.5329, 0.9234, 0.2538], ["O", 0.713, 0.7911, 0.744], ["O", 0.6028, 0.0456, 0.896], ["O", 0.4135, 0.503, 0.3154], ["O", 0.4312, 0.0719, 0.4791], ["O", 0.4562, 0.2812, 0.4371], ["P", 0.2316, 0.5386, 0.5578], ["O", 0.55, 0.5988, 0.6448], ["O", 0.205, 0.0685, 0.4949], ["O", 0.6905, 0.8322, 0.4797], ["P", 0.1733, 0.3699, 0.8479], ["O", 0.5311, 0.8859, 0.8212], ["O", 0.1948, 0.5168, 0.7265], ["O", 0.9267, 0.4617, 0.3832], ["O", 0.8712, 0.3499, 0.6349], ["P", 0.9491, 0.373, 0.5861], ["O", 0.2281, 0.0888, 0.4052], ["O", 0.9286, 0.0996, 0.2978], ["O", 0.8768, 0.603, 0.7471], ["O", 0.2991, 0.9182, 0.259], ["O", 0.9054, 0.2287, 0.4148], ["O", 0.0227, 0.7152, 0.5146], ["O", 0.0963, 0.46, 0.8546], ["O", 0.02, 0.7062, 0.6075], ["O", 0.514, 0.0991, 0.309], ["O", 0.8042, 0.4811, 0.2842], ["P", 0.5539, 0.2923, 0.6721], ["P", 0.3446, 0.3379, 0.3052], ["P", 0.0615, 0.7029, 0.4589], ["O", 0.7304, 0.7252, 0.4037], ["H", 0.5897, 0.2647, 0.2145], ["H", 0.6256, 0.9778, 0.24], ["H", 0.928, 0.6481, 0.2182], ["H", 0.9918, 0.3327, 0.2352], ["H", 0.5571, 0.437, 0.8826], ["H", 0.5641, 0.5921, 0.8541], ["H", 0.3049, 0.8686, 0.8893], ["H", 0.4302, 0.4595, 0.8959]]}, "structure_after_r2scan": {"lattice_angstrom": [[11.0, 0.0, 0.0], [-5.5, 9.526, 0.0], [0.0, 0.0, 27.61]], "sites_fractional": [["Mo", 0.1975, 0.7072, 0.0554], ["S", 0.8627, 0.3724, 0.0001], ["S", 0.863, 0.3729, 0.112], ["Mo", 0.3634, 0.0402, 0.0549], ["S", 0.0309, 0.7082, 0.9992], ["S", 0.0317, 0.7086, 0.1118], ["Mo", 0.1981, 0.2076, 0.0558], ["S", 0.864, 0.8745, 0.9992], ["S", 0.8641, 0.8734, 0.1124], ["Mo", 0.3641, 0.5408, 0.0555], ["S", 0.0312, 0.2076, 0.9999], ["S", 0.0318, 0.2076, 0.1127], ["Mo", 0.5309, 0.8737, 0.0554], ["S", 0.1964, 0.5397, 0.9989], ["S", 0.1979, 0.5413, 0.1123], ["Mo", 0.5311, 0.3743, 0.0554], ["S", 0.1969, 0.0412, 0.9986], ["S", 0.1982, 0.0408, 0.1121], ["Mo", 0.6974, 0.7076, 0.0555], ["S", 0.3643, 0.3741, 0.999], ["S", 0.3651, 0.3747, 0.1122], ["Mo", 0.8645, 0.0406, 0.0562], ["S", 0.5308, 0.7073, 0.9988], ["S", 0.5306, 0.7073, 0.1121], ["Mo", 0.6963, 0.2059, 0.0557], ["S", 0.3639, 0.8733, 0.9984], ["S", 0.3641, 0.8742, 0.1118], ["Mo", 0.8642, 0.541, 0.0557], ["S", 0.5307, 0.2073, 0.9987], ["S", 0.5285, 0.206, 0.1112], ["Mo", 0.031, 0.8748, 0.0555], ["S", 0.6982, 0.5412, 0.9989], ["S", 0.6974, 0.5415, 0.1119], ["Mo", 0.0309, 0.3738, 0.0561], ["S", 0.6992, 0.0405, 0.9995], ["S", 0.6966, 0.0397, 0.1126], ["O", 0.5226, 0.2925, 0.617], ["P", 0.9559, 0.4292, 0.8742], ["P", 0.6164, 0.1006, 0.3554], ["O", 0.5948, 0.6943, 0.8117], ["O", 0.3252, 0.7138, 0.7917], ["O", 0.282, 0.9336, 0.5553], ["O", 0.0499, 0.2455, 0.8285], ["O", 0.3003, 0.8539, 0.8557], ["O", 0.0952, 0.4065, 0.5979], ["O", 0.6038, 0.6974, 0.5664], ["P", 0.4904, 0.8001, 0.3681], ["O", 0.4352, 0.2393, 0.7061], ["P", 0.0303, 0.217, 0.3016], ["O", 0.9133, 0.6207, 0.4323], ["O", 0.3496, 0.5745, 0.5931], ["P", 0.2977, 0.5828, 0.7591], ["P", 0.5453, 0.1961, 0.4513], ["O", 0.5434, 0.7259, 0.3321], ["O", 0.8652, 0.3847, 0.8251], ["P", 0.6021, 0.8111, 0.5301], ["P", 0.9266, 0.1545, 0.8672], ["P", 0.6383, 0.0636, 0.8455], ["O", 0.9162, 0.5469, 0.2069], ["O", 0.7695, 0.2204, 0.3499], ["P", 0.9164, 0.3138, 0.3788], ["O", 0.672, 0.2805, 0.4787], ["O", 0.0291, 0.3261, 0.3419], ["P", 0.8377, 0.5282, 0.3859], ["O", 0.6849, 0.4392, 0.6804], ["P", 0.6056, 0.6876, 0.4427], ["P", 0.4927, 0.5694, 0.5965], ["P", 0.0413, 0.6371, 0.5615], ["O", 0.0635, 0.2976, 0.2538], ["O", 0.5522, 0.1187, 0.4038], ["O", 0.5178, 0.7606, 0.419], ["O", 0.1778, 0.229, 0.3151], ["O", 0.2483, 0.3043, 0.42], ["O", 0.8576, 0.7211, 0.2596], ["O", 0.6208, 0.1897, 0.6708], ["P", 0.7358, 0.5202, 0.7318], ["O", 0.6204, 0.9628, 0.3618], ["O", 0.3551, 0.7888, 0.3605], ["O", 0.2616, 0.2335, 0.6099], ["P", 0.7897, 0.611, 0.2955], ["O", 0.3975, 0.2949, 0.2607], ["P", 0.123, 0.9736, 0.4428], ["O", 0.7424, 0.0733, 0.6356], ["P", 0.3254, 0.0471, 0.5211], ["P", 0.5199, 0.6085, 0.2945], ["O", 0.7056, 0.3813, 0.7621], ["O", 0.8729, 0.6438, 0.346], ["O", 0.4657, 0.4386, 0.5642], ["O", 0.7223, 0.9529, 0.5582], ["O", 0.6414, 0.3856, 0.8515], ["O", 0.6919, 0.4206, 0.3909], ["O", 0.5193, 0.6417, 0.2441], ["O", 0.4038, 0.2045, 0.5403], ["P", 0.7048, 0.3379, 0.8158], ["P", 0.8006, 0.4101, 0.231], ["O", 0.2607, 0.3805, 0.8846], ["O", 0.2711, 0.4595, 0.7977], ["P", 0.7129, 0.0782, 0.5788], ["P", 0.4346, 0.0066, 0.261], ["O", 0.5993, 0.1036, 0.5679], ["P", 0.3259, 0.2377, 0.4045], ["O", 0.9824, 0.9492, 0.4384], ["O", 0.7915, 0.0887, 0.833], ["O", 0.9426, 0.5278, 0.9047], ["O", 0.6365, 0.5719, 0.3119], ["P", 0.3932, 0.7887, 0.8418], ["P", 0.3958, 0.2841, 0.5864], ["P", 0.6031, 0.6861, 0.7582], ["O", 0.9274, 0.4634, 0.5576], ["O", 0.6143, 0.5425, 0.7484], ["O", 0.847, 0.3081, 0.2414], ["O", 0.1843, 0.6358, 0.5572], ["O", 0.9199, 0.2797, 0.8956], ["O", 0.3937, 0.2705, 0.3525], ["O", 0.8676, 0.2099, 0.5628], ["O", 0.4086, 0.7021, 0.8781], ["O", 0.6313, 0.173, 0.8085], ["O", 0.5083, 0.1062, 0.2209], ["O", 0.5071, 0.5642, 0.4707], ["O", 0.145, 0.84, 0.441], ["O", 0.8266, 0.1981, 0.7182], ["O", 0.4405, 0.6177, 0.7372], ["O", 0.661, 0.3554, 0.2052], ["O", 0.4673, 0.8042, 0.5272], ["O", 0.215, 0.4379, 0.5152], ["O", 0.1385, 0.6066, 0.4508], ["O", 0.9437, 0.0569, 0.8969], ["O", 0.5427, 0.5445, 0.8846], ["P", 0.7653, 0.1953, 0.672], ["O", 0.4845, 0.8938, 0.262], ["O", 0.6958, 0.8021, 0.7271], ["O", 0.6131, 0.0822, 0.8956], ["O", 0.3823, 0.4744, 0.3162], ["O", 0.4298, 0.0577, 0.4797], ["O", 0.4561, 0.2673, 0.4376], ["P", 0.2196, 0.5123, 0.5585], ["O", 0.5315, 0.5631, 0.646], ["O", 0.1983, 0.0459, 0.4928], ["O", 0.6878, 0.817, 0.4856], ["P", 0.1828, 0.3926, 0.8442], ["O", 0.5362, 0.9207, 0.8202], ["O", 0.1827, 0.5413, 0.7256], ["O", 0.9379, 0.4679, 0.3718], ["O", 0.8654, 0.3347, 0.6381], ["P", 0.9388, 0.3534, 0.5888], ["O", 0.2379, 0.0677, 0.4037], ["O", 0.912, 0.0767, 0.3084], ["O", 0.8799, 0.6318, 0.7323], ["O", 0.2902, 0.9514, 0.2765], ["O", 0.9124, 0.2656, 0.4277], ["O", 0.0171, 0.6893, 0.5118], ["O", 0.1095, 0.4853, 0.8529], ["O", 0.0152, 0.6943, 0.6045], ["O", 0.5345, 0.1079, 0.3139], ["O", 0.7753, 0.4651, 0.2837], ["P", 0.5513, 0.2889, 0.6729], ["P", 0.3392, 0.3144, 0.3048], ["P", 0.0623, 0.6806, 0.4565], ["O", 0.7121, 0.7006, 0.4083], ["H", 0.5869, 0.2471, 0.2119], ["H", 0.5556, 0.9138, 0.2377], ["H", 0.9133, 0.6328, 0.2144], ["H", 0.9792, 0.3087, 0.2432], ["H", 0.5768, 0.4786, 0.8773], ["H", 0.5624, 0.6089, 0.8541], ["H", 0.274, 0.841, 0.8898], ["H", 0.4399, 0.4898, 0.8904]]}, "definitions": "The barrier for holes is the channel's valence edge less the insulator's, and that for electrons is the insulator's conduction edge less the channel's. By our own rule, the glass's valence edge passes over one filled level for every 20 anions, which in oxides usually puts it 0.2 to 0.7 eV under the highest, and with nitrogen can put it further. Its conduction edge passes over up to as many empty levels that are spread over fewer than ten atoms.", "run_times": ["r²SCAN and HSE06 on the channel in our DFT code, 2 runs (3 to 12 atoms): 8 to 30 s each on 16 vCPUs (AMD EPYC, Intel Xeon).", "melt, quench and vibrations of the glass with PET-MAD, 6 runs (112 atoms): 2,227 to 4,585 s each on 4 vCPUs (AMD EPYC).", "r²SCAN relaxation of the glass in our DFT code, 6 runs (112 atoms): 419 to 1,302 s each on 16 vCPUs (AMD EPYC, Intel Xeon).", "levels of the glass in our DFT code, once with HSE06 and twice with dielectric-dependent PBE0, 6 runs (112 atoms): 231 to 445 s each on 16 vCPUs (AMD EPYC, Intel Xeon).", "melt and quench of the film with PET-MAD, 16 runs (131 atoms): 1,345 to 3,833 s each on 4 vCPUs (AMD EPYC, Intel Xeon).", "relaxation of the sheet on the film with PET-MAD and D3, 16 runs (167 atoms): 310 to 836 s each on 4 vCPUs (AMD EPYC, Intel Xeon).", "r²SCAN+rVV10 relaxation of the stack in our DFT code, 16 runs (167 atoms): 58 to 275 s each on 16 vCPUs (AMD EPYC, Intel Xeon)."]}